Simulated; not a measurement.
{"formula": "PdSnF6", "space_group": "P-31c", "property": "electronic permittivity and Born charges", "method": {"name": "HSE06 perturbation theory, with the ions held, on the structure from r²SCAN, in its magnetic order", "program": "dft", "known_error": "In our tests of HSE06 on 15 magnetic insulators, beside four in which it gave no value or didn't finish, the electronic permittivity was typically 6% from the measured one, and no crystal's mean error was much over 10%, except in two compounds of Eu, whose values were 20 and 51% too high, but no tested crystal had a moment on a 4d or 5d metal."}, "notes": ["The indices and the reflectance, at normal incidence, hold well below the gap and above the vibrations, and the polarisability is by Clausius and Mossotti's relation. A single permittivity is a mean over directions, and the single index and the reflectance follow from the mean electronic permittivity. The principal indices are listed lowest first, and the birefringence is their spread.", "Tensors have x along a and y in the plane of a and b, and a Born tensor is that of the atom at its site's listed position, with a row for each direction of the field.", "The structure's stability wasn't tested in HSE06.", "The values leave out spin–orbit coupling.", "The remaining notes are on the crystal's structure and ground state.", "r²SCAN can choose the wrong magnetic order, or give one to a crystal that really has none."], "caution": "The crystal's structure or ground state is in some doubt; see the notes after the results.", "values": {"electronic_permittivity": 2.46, "refractive_index": 1.57, "principal_refractive_indices": [1.553, 1.553, 1.597], "birefringence": 0.043, "reflectance_below_the_gap": 0.049, "electronic_polarisability_Å3_per_formula_unit": 8.59, "electronic_permittivity_tensor": [[2.41, 0, 0], [0, 2.41, 0], [0, 0, 2.55]], "born_charges_e": [{"site": "Pd", "mean": 2.46, "tensor": [[2.35, 0, 0], [0, 2.35, 0], [0, 0, 2.68]]}, {"site": "Sn", "mean": 4.08, "tensor": [[3.96, 0.51, 0], [-0.51, 3.96, 0], [0, 0, 4.31]]}, {"site": "F", "mean": -1.09, "tensor": [[-0.72, -0.03, -0.01], [0.07, -1.39, -0.6], [0.02, -0.6, -1.17]]}]}, "structure": {"cell": {"a": 5.083, "c": 9.83}, "sites": [["Pd", "2c", "1/3", "2/3", 0.25], ["Sn", "2b", 0, 0, 0], ["F", "12i", -0.0005, 0.3159, 0.1173]], "relaxed_in": "r²SCAN", "starting_structure": "a calculated one from the Alexandria database"}, "ground_state": {"method": "r²SCAN", "program": "dft", "energy_above_hull_meV_per_atom": 6, "magnetic_order": "antiferromagnetic"}, "notes_on_the_results": {"notes": ["The remaining notes are on the crystal's structure and ground state.", "The crystal lies 6 meV per atom above another structure of this formula, one built by analogy with a form of NiSnF₆, in space group R-3.", "Without a U, the gap in r²SCAN of a compound with moments on an open d shell can be several times too narrow."]}, "run_times": {"this_property": ["HSE06 single point (16 atoms, 32 k-points, spin-polarised): 39 s on 16 vCPUs (Intel Xeon).", "HSE06 DFPT permittivity and Born charges with their ground state (16 atoms, 32 k-points, further k-points of its own for the field's response, spin-polarised): 3.1 min on 32 vCPUs (Intel Xeon).", "Together these used 1.8 vCPU-hours."]}}